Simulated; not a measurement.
{"formula": "NaGaSi2O6", "space_group": "C2/c", "property": "lattice thermal conductivity", "of": {"temperature_K": 300}, "method": {"name": "the phonons' Boltzmann equation with three-phonon, four-phonon and isotope scattering, and wave-like tunnelling between branches, on forces from r²SCAN", "program": "The DFT code, phono3py 4.13 and FourPhonon 1.3, with our own scripts for the force constants", "known_error": "In our test of r²SCAN near 300 K on 44 crystals that are bonded in three dimensions, it lay typically 13% above single crystals' measured values and 50% above polycrystals', and one in ten was off by a factor of 2."}, "notes": ["The conductivity is a mean over directions, for the perfect lattice as it is at 0 K, whether or not that survives to this temperature.", "The force constants were fitted to the forces in 70 randomly displaced supercells, with Born charges found by perturbation theory with r²SCAN.", "The strongest bonds set the cubic forces' share, which says little of a loosely held atom.", "The carriers' medians are weighted by the heat that each mode carries, and that of the free path needn't be the product of the other two. These medians follow whichever modes still carry the heat, so more scattering can raise them.", "Branches are counted from the lowest at each wavevector.", "The phonons' mesh has 350 wavevectors, and a listed mode's share of the heat is that of all its equivalent wavevectors together. The modes nearest Γ also stand for the longer waves that the mesh misses, so their shares, and those of the lowest frequencies, depend on the mesh.", "Tunnelling between branches is in the conductivity, and is left out of the shares of the heat and of the medians.", "An element's sites are numbered in the order in which the structure lists them.", "Wavevectors q are in the reciprocal axes of the conventional cell.", "The remaining notes are on the crystal's structure and ground state.", "The gap in r²SCAN is typically 20 to 30% too narrow, by our tests."], "structure": {"cell": {"a": 9.566, "b": 8.696, "c": 5.277, "beta": 107.73}, "sites": [["Na", "4e", 0, 0.2001, 0.25], ["Ga", "4e", 0, 0.5976, 0.25], ["Si", "8f", 0.2087, 0.0913, 0.7668], ["O", "8f", 0.1121, 0.4215, 0.1341], ["O", "8f", 0.1408, 0.2592, 0.6965], ["O", "8f", 0.1472, 0.0098, 0.9914]], "relaxed_in": "r²SCAN", "starting_structure": "a measured one from the Crystallography Open Database"}, "values": {"conductivity_W_per_m_K": 6.9, "conductivity_by_axis_W_per_m_K": {"a": 5.6, "b": 5.8, "c": 8.9}, "principal_conductivities_W_per_m_K": [5.6, 5.8, 9.2], "isotopically_pure_conductivity_W_per_m_K": 6.9, "conductivity_in_100_nm_grains_W_per_m_K": 4.9, "conductivity_by_axis_within_one_100_nm_grain_W_per_m_K": {"a": 3.9, "b": 3.9, "c": 7.0}, "frequency_below_which_heat_is_carried_in_100_nm_grains_cm-1": {"50%": 107, "90%": 344}, "percent_of_heat_by_the_lowest_three_branches_in_100_nm_grains": 58, "lattice_thermal_diffusivity_mm2_per_s": 2.6, "isochoric_heat_capacity_MJ_per_m3_K": 2.64, "heat_carriers": {"median_free_path_nm": 28, "median_speed_km_per_s": 3.9, "median_lifetime_ps": 6.7, "percent_of_heat_capacity_that_carries_half_the_heat": 0.77}, "frequency_below_which_heat_is_carried_cm-1": {"50%": 82, "90%": 287}, "percent_of_heat_by_frequency_cm-1": {"0 to 50": 20, "50 to 100": 41, "100 to 150": 13, "150 to 200": 9, "200 to 250": 6, "250 to 300": 2, "300 to 350": 2, "350 to 400": 1, "400 to 450": 1, "over 450": 4}, "percent_of_heat_by_branch": {"1": 21, "2": 27, "3": 21, "4": 2, "5": 2, "6": 2, "7 to 60": 25}, "modes_that_carry_the_most_heat": [{"branch": 3, "at": "q = (1/5, 0, 0)", "equivalent_wavevectors": 2, "frequency_cm-1": 56, "speed_km_per_s": 7.5, "lifetime_ps": 27, "percent_of_heat": 4.3}, {"branch": 2, "at": "q = (1/5, 1/5, 0)", "equivalent_wavevectors": 4, "frequency_cm-1": 44, "speed_km_per_s": 4.0, "lifetime_ps": 45, "percent_of_heat": 3.7}, {"branch": 3, "at": "q = (0, 1/5, 0)", "equivalent_wavevectors": 2, "frequency_cm-1": 56, "speed_km_per_s": 7.2, "lifetime_ps": 23, "percent_of_heat": 3.7}, {"branch": 2, "at": "q = (0, 0, 1/7)", "equivalent_wavevectors": 2, "frequency_cm-1": 43, "speed_km_per_s": 4.4, "lifetime_ps": 36, "percent_of_heat": 2.6}, {"branch": 2, "at": "q = (0, 1/5, 0)", "equivalent_wavevectors": 2, "frequency_cm-1": 37, "speed_km_per_s": 4.6, "lifetime_ps": 36, "percent_of_heat": 2.4}, {"branch": 1, "at": "q = (0, 0, 1/7)", "equivalent_wavevectors": 2, "frequency_cm-1": 38, "speed_km_per_s": 4.0, "lifetime_ps": 38, "percent_of_heat": 2.3}, {"branch": 1, "at": "q = (1/5, 0, 0)", "equivalent_wavevectors": 2, "frequency_cm-1": 27, "speed_km_per_s": 4.0, "lifetime_ps": 42, "percent_of_heat": 1.9}, {"branch": 3, "at": "q = (1/5, 0, −1/7)", "equivalent_wavevectors": 2, "frequency_cm-1": 68, "speed_km_per_s": 6.2, "lifetime_ps": 14, "percent_of_heat": 1.9}], "heat_capacity_weighted_anharmonic_linewidth_percent_of_frequency": 1.7, "cubic_forces_at_classical_thermal_displacements_percent_of_harmonic": 13, "four_phonon_percent_of_heat_carrying_phonons_scattering": 10, "tunnelling_percent_of_conductivity": 8}, "ground_state": {"method": "r²SCAN", "program": "dft", "energy_above_hull_meV_per_atom": 0, "magnetic_order": "none"}, "notes_on_the_results": {"notes": ["The direction of the lowest principal value lies 2° from a.", "The conductivity would be 11% higher without four-phonon scattering, and unchanged in the relaxation-time approximation.", "Our own correction for the longest sound waves, which phono3py's mesh samples poorly, gives 15% of the conductivity.", "The grains' walls are taken to scatter every phonon. The conductivity in grains includes 0.52 W/(m K) of tunnelling, which was calculated again with the walls' scattering added to the modes' widths. The values by axis within one grain include tunnelling.", "Tunnelling isn't calculated again for the mean values without four-phonon scattering and with one isotope of each element, but is held at 0.52 W/(m K).", "By the fitted force constants, the lowest optical mode at Γ is 120 cm⁻¹, with 81% of its kinetic energy on Na; and the lowest mode of the waves that double the cell, at the zone-boundary point q = (1, 0, 0), is 75 cm⁻¹, with 46% of its kinetic energy on O (33% on O3 and 10% on O1), 23% on Na, 18% on Ga and 13% on Si. A mode can be low because its atoms are heavy, so these shares needn't show which atom is held most loosely.", "A separate calculation of its harmonic spectrum, by frozen waves, found no imaginary mode at its own wavevectors."]}, "run_times": {"this_property": ["Drawing of randomly displaced supercells: 3 s on 4 vCPUs (Intel Xeon).", "r²SCAN single point, 24 runs: from 10 s (100 atoms, 2 k-points) to 49 s (100 atoms, 2×2×2 k-mesh) on 4 vCPUs, summing to 9.0 min.", "r²SCAN single point, 50 runs: from 6 s (60 atoms, 2×2×2 k-mesh) to 24 s (100 atoms, 2×2×2 k-mesh) on 16 vCPUs, summing to 10 min.", "r²SCAN DFPT permittivity and Born charges with their ground state (20 atoms, 45 k-points, further k-points of its own for the field's response): 20 s on 4 vCPUs (AMD EPYC 9R45).", "phono3py and FourPhonon, phonon Boltzmann transport with three-phonon scattering and randomly sampled four-phonon processes, after a fit of force constants to given forces (20 atoms, 350 three-phonon q-points): 5.7 min on 16 vCPUs (AMD EPYC).", "Together these used 4.8 vCPU-hours."]}}